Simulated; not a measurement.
{"subject": "A step of wet etching: the Ga–As bond of Ga(OH)₂(H₂O)–AsH₂, attacked in water by acetic acid, with 3 further water molecules", "context": "The cluster is a free molecule that stands for one site of GaAs, with no lattice to hold it. A metal starts with at most four neighbours here, fewer than it has in many solids, and so may react far more easily than its film. Its levels include its uptake of water, which is taken to be fast, so they aren't like for like with a nonmetal's. It can take up only the case's own few waters, which it shares with any second metal, so it may still have too few. The etchant is met in etchants and developers with acetic acid. Clusters and etchants are crossed systematically, so this needn't be a workable etch, and one step's rate isn't a film's etch rate.", "cluster_smiles": "[OH][Ga:1]([OH])(<-[OH2])[AsH2:2]", "etchant_smiles": "[OH:3]C(C)=O", "numbered_atoms": "1 is the centre, 2 leaves it, and 3 or an atom like it attacks. Protons on N, O, S and halogens are free to move, so the names are of the starting forms.", "total_charge": 0, "method": {"search": "A learned potential (OrbMol-v2), with a correction for the solvent that we fitted to DFT, searched at random for the complexes, intermediates and saddles, with protons passing directly or by way of the other molecules. It kept only paths on which the named etchant breaks the named bond, though a water may bind the centre too, and which leave the cluster's other bonds whole. So an attack by another of the molecules, on another bond or on a capping group may be faster. Most of that search ran on a quicker network that we taught to copy the potential, which then refined the lowest. A second search tried more of the waters on each metal, and other ways of sharing them and their protons, at the minima and saddles of the likelier paths, and a third did so again at those that then seemed to decide the barrier. DFT converged those that seemed clearly lower, and ωB97M-V chose among them. B3LYP-D4 binds each of a metal's ligands about 10 kJ/mol more weakly than ωB97M-V. That, and its liking for H₃O⁺, were then allowed for in choosing those forms, the paths and the side wells. All structures are closed shells, so no path by way of radicals, or of the solid's own electrons and holes, was searched.", "structures_and_vibrations": "B3LYP-D4 in PySCF, in a C-PCM continuum of water with SMD's radii (but at least 2 Å for metals), then converged the lowest candidates, followed each saddle downhill to both its ends by relaxations in short steps, and gave the vibrations, by differences of its forces. Its basis is def2-SVP on H to F, and def2-TZVP on heavier atoms without the main groups' f functions, with diffuse functions on N, chalcogens and halogens. Every structure, vibration and energy here is from DFT or beyond. ", "energies": "Final energies are single points by PySCF, in the def2-TZVPD basis with density fitting, in SMD's continuum of water at 25 °C, with SMD18's radii for Br and I and at least 2 Å for each metal. Elements past Kr have def2's scalar-relativistic core potentials, and there is no other relativity, no spin–orbit coupling and no counterpoise correction. The second continuum is C-PCM, with 1.2 times the van der Waals radii (1.32 Å for H, and at least 2.4 Å for metals) and no surface tensions. The values in a vacuum are on the same structures. There most ions with two or more negative charges don't bind their last electrons, which only the basis holds in. CCSD(T) is a composite estimate of its basis limit in a vacuum, with ωB97M-V's solvation energy added: Hartree–Fock in quadruple zeta, MP2's correlation extrapolated from triple and quadruple zeta (both by PySCF), and Psi4's DLPNO-CCSD(T) less its local MP2 in triple zeta, with its normal cut-offs, but for a tight one on pairs and looser ones on triples. The bases are jun-cc-pV(n+d)Z for H, B to F and Al to Cl, cc-pwCVnZ for the d block, and aug-cc-pwCVnZ less its highest diffuse shell for the heavier p block, with core potentials from Cu on. The d block's outer cores and the heavier p block's d shells are correlated, and other cores are frozen. On 14 small reactions of ours, the local approximation was 0.014 eV (0.6% of their mean size) from canonical CCSD(T) on average, and at most 0.04 eV (3%), and bound every complex a little too weakly. ωB97M-V was repeated in def2-QZVPPD, as a check of the basis. Psi4 repeated ωB97M-V as a second code, with PCMSolver's IEF-PCM on the same spheres, in the median of five tilings. It began from PySCF's orbitals in a small basis, and took from PySCF SMD's surface tensions and any core potentials' integrals.", "charges_and_bond_orders": "Charges, Wiberg's bond orders (both in intrinsic atomic orbitals) and frontier levels are ωB97M-V's in SMD. Atoms are numbered by their lines in that point's own structure, and angles are in degrees.", "free_energies": "A free energy adds to each method's energy the zero-point and thermal terms of a rigid rotor and harmonic oscillator, with Grimme's free-rotor entropy for soft modes, at 1 mol/L. Each state is the lowest arrangement that was found for it, with no symmetry number or entropy of conformers, so values are for one bond. Changes of conformer and of hydrogen bonds, the moves of protons away from an intermediate's centre or within the reactants' and products' complexes, and a metal's uptake of water are all taken to be fast.", "barriers_and_rates": "The barrier is the largest rise in free energy along the path, from the separate reactants, their complex, or any intermediate that is reached before that rise's top. B3LYP-D4, with estimated thermal terms, judges which minima off the path are so reached. But where such a minimum seemed deep enough to raise the barrier, and its way in lay within about 30 kJ/mol of that top, ωB97M-V at 25 °C settles it for all methods. Every method's barrier is along the path that is lowest by ωB97M-V, which needn't be its own lowest. Rates are Eyring's, with no tunnelling or recrossing. The continuum is that of pure water at 25 °C at every temperature, which is a rough stand-in for a hot or concentrated bath, and its own entropy is counted in the energy. Bringing molecules together costs a gas's entropy here, so a barrier from the separate reactants probably grows too fast with temperature, by roughly 15 kJ/mol in 100 K, and these rates give no reliable activation energy."}, "known_errors": "These calculations missed their check against measurements, in every method. On 31 measured rates of molecules in water, ωB97M-V's barriers are 13 kJ/mol (17%) off on average, which is over a hundredfold in rate. It orders 49 of 53 clearly different pairs of molecules' rates rightly, but its differences are about as far off as the measured ones are large. Against 19 etch rates of Si, Ge and their compounds, each taken as one site's barrier, it's 27 kJ/mol (30%) off, and orders only 16 of 21 clear pairs rightly, so it doesn't predict selectivities. Its 22 activation energies are 30 kJ/mol (51%) too low on average. No molecule tested an oxidation, fluoride's attack on Si, or any bond of Si or Ge but Si–O, and nothing tested HfO₂, ZrO₂, a low-k film or any III–V compound but AlN. For metals, ωB97M-V's barriers are 15 kJ/mol (29%) too low on average for eight exchanges on dissolved Al and Ga. Against nine etch rates of metals' oxides they are 44 (54%) too low, and order only 8 of 14 clear pairs rightly. In our own tests, three new searches in place of the one, with an earlier and less thorough way of following them up, moved 102 barriers by 4 kJ/mol (6%) on average, 13 of them by over 10, and by at most 26. Converging and vibrating the structures again in a triple-zeta basis on every atom moved 21 smaller cases' barriers by 1.2 kJ/mol (1.4%) on average, and by at most 4. The forces leave out the grid's response. Adding it, on a finer grid, moved 34 structures' free energies by 0.3 kJ/mol on average (0.4% of a typical barrier), and by at most 3.", "separate_reactants": {"about": "The zero of every level is the cluster alone at 1 mol/L, and the etchant together with its waters at 1 mol/L, each in the continuum. Its metal has taken up no more water there, so the other levels include any that it then binds.", "cluster": {"centre": "Ga2", "centre's_charge": 1.08, "centre's_neighbours": [{"atoms": "Ga2–As5", "group": "AsH₂, which leaves", "length_ang": 2.428, "bond_order": 0.95, "charge": -0.14}, {"atoms": "Ga2–O1", "group": "OH", "length_ang": 1.856, "bond_order": 0.68, "charge": -0.94, "hydrogen_bonds_accepted": 0, "angle_from_the_leaving_atom": 122}, {"atoms": "Ga2–O3", "group": "OH₂", "length_ang": 2.097, "bond_order": 0.33, "charge": -0.68, "hydrogen_bonds_accepted": 0, "angle_from_the_leaving_atom": 106}, {"atoms": "Ga2–O4", "group": "OH", "length_ang": 1.854, "bond_order": 0.68, "charge": -0.94, "hydrogen_bonds_accepted": 0, "angle_from_the_leaving_atom": 123}], "highest_filled_eV": -8.891, "lowest_empty_eV": 0.555}, "etchant_with_its_waters": {"molecules": "C₂H₄O₂ + 3 H₂O", "highest_filled_eV": -10.681}}, "mechanism": "binding first: the metal takes a new group, beside its waters or in place of one, and the bond breaks afterwards", "lowest_path_found": [{"point": "the reactants' complex", "molecules": "AsGaH₇O₃⁺ + C₂H₃O₂⁻ + 3 H₂O", "free_energy_at_25_C_kJ_per_mol": {"ωB97M-V": -5.5, "PBE0-D3(BJ)": -18.4, "r²SCAN-D4": -18.9, "LC-ωPBE-D3(BJ)": -8.7, "ωB97M-V in C-PCM": -12.2}, "energy_without_thermal_terms_by_ωB97M-V_kJ_per_mol": -70.4, "centre": "Ga2", "centre's_charge": 1.08, "centre's_neighbours": [{"atoms": "Ga2–As5", "group": "AsH₂, which leaves", "length_ang": 2.417, "bond_order": 1.0, "charge": -0.1}, {"atoms": "Ga2–O1", "group": "OH₂", "length_ang": 1.959, "bond_order": 0.46, "charge": -0.74, "hydrogen_bonds_accepted": 0, "angle_from_the_leaving_atom": 109}, {"atoms": "Ga2–O3", "group": "OH₂", "length_ang": 1.951, "bond_order": 0.47, "charge": -0.74, "hydrogen_bonds_accepted": 0, "angle_from_the_leaving_atom": 112}, {"atoms": "Ga2–O4", "group": "OH", "length_ang": 1.856, "bond_order": 0.67, "charge": -0.87, "hydrogen_bonds_accepted": 1, "angle_from_the_leaving_atom": 128}], "imaginary_modes_counted_as_real_per_cm": ["25i"]}, {"point": "saddle 1", "what": "Between the two ends of its descents, Ga2–O6 forms and H15 moves from O9 to O3.", "unstable_mode_per_cm": "521i", "that_mode_mostly_changes": ["O3–H15", "O9–H15"], "free_energy_at_25_C_kJ_per_mol": {"ωB97M-V": -8.1, "PBE0-D3(BJ)": -11.8, "r²SCAN-D4": -20.8, "LC-ωPBE-D3(BJ)": -9.4, "ωB97M-V in C-PCM": -17.3}, "energy_without_thermal_terms_by_ωB97M-V_kJ_per_mol": -59.8, "note": "By ωB97M-V, with the thermal terms, it lies under a neighbouring minimum, and so is no barrier from that side.", "centre": "Ga2", "centre's_charge": 1.02, "centre's_neighbours": [{"atoms": "Ga2–As5", "group": "AsH₂, which leaves", "length_ang": 2.429, "bond_order": 0.96, "charge": -0.14}, {"atoms": "Ga2–O1", "group": "OH₂", "length_ang": 2.075, "bond_order": 0.36, "charge": -0.72, "hydrogen_bonds_accepted": 0, "angle_from_the_leaving_atom": 100}, {"atoms": "Ga2–O3", "group": "OH", "length_ang": 1.935, "bond_order": 0.51, "charge": -0.8, "hydrogen_bonds_accepted": 1, "angle_from_the_leaving_atom": 119}, {"atoms": "Ga2–O4", "group": "OH", "length_ang": 1.882, "bond_order": 0.61, "charge": -0.89, "hydrogen_bonds_accepted": 1, "angle_from_the_leaving_atom": 129}, {"atoms": "Ga2–O6", "group": "O(C)", "length_ang": 2.317, "bond_order": 0.26, "charge": -0.59, "hydrogen_bonds_accepted": 0, "angle_from_the_leaving_atom": 90}], "other_changing_bonds": [{"atoms": "O3–H15", "length_ang": 1.256, "bond_order": 0.37}, {"atoms": "O9–H15", "length_ang": 1.161, "bond_order": 0.46}], "other_imaginary_modes_counted_as_real_per_cm": ["13i"]}, {"point": "intermediate 1", "what": "an intermediate with the bond whole, and a new group other than water on the metal", "molecules": "AsGaC₂H₈O₄ + 4 H₂O", "free_energy_at_25_C_kJ_per_mol": {"ωB97M-V": -16.6, "PBE0-D3(BJ)": -21.0, "r²SCAN-D4": -24.5, "LC-ωPBE-D3(BJ)": -15.7, "ωB97M-V in C-PCM": -20.8}, "energy_without_thermal_terms_by_ωB97M-V_kJ_per_mol": -87.4, "centre": "Ga2", "centre's_charge": 1.03, "centre's_neighbours": [{"atoms": "Ga2–As5", "group": "AsH₂, which leaves", "length_ang": 2.418, "bond_order": 0.99, "charge": -0.1}, {"atoms": "Ga2–O1", "group": "OH₂", "length_ang": 1.969, "bond_order": 0.45, "charge": -0.71, "hydrogen_bonds_accepted": 0, "angle_from_the_leaving_atom": 111}, {"atoms": "Ga2–O3", "group": "OH", "length_ang": 1.863, "bond_order": 0.65, "charge": -0.88, "hydrogen_bonds_accepted": 1, "angle_from_the_leaving_atom": 128}, {"atoms": "Ga2–O6", "group": "O(C)", "length_ang": 1.952, "bond_order": 0.46, "charge": -0.64, "hydrogen_bonds_accepted": 1, "angle_from_the_leaving_atom": 114}]}, {"point": "saddle 2", "what": "Between the two ends of its descents, H26 moves from O11 to As5.", "unstable_mode_per_cm": "955i", "that_mode_mostly_changes": ["O11–H26", "As5–H26"], "free_energy_at_25_C_kJ_per_mol": {"ωB97M-V": 60.9, "PBE0-D3(BJ)": 43.8, "r²SCAN-D4": 40.3, "LC-ωPBE-D3(BJ)": 44.9, "ωB97M-V in C-PCM": 67.0}, "energy_without_thermal_terms_by_ωB97M-V_kJ_per_mol": 2.9, "centre": "Ga2", "centre's_charge": 1.13, "centre's_neighbours": [{"atoms": "Ga2–As5", "group": "AsH₃, which leaves", "length_ang": 2.434, "bond_order": 0.81, "charge": 0.15}, {"atoms": "Ga2–O1", "group": "OH", "length_ang": 1.875, "bond_order": 0.61, "charge": -0.85, "hydrogen_bonds_accepted": 2, "angle_from_the_leaving_atom": 106}, {"atoms": "Ga2–O3", "group": "OH", "length_ang": 1.849, "bond_order": 0.69, "charge": -0.94, "hydrogen_bonds_accepted": 0, "angle_from_the_leaving_atom": 118}, {"atoms": "Ga2–O9", "group": "O(C)", "length_ang": 1.926, "bond_order": 0.5, "charge": -0.65, "hydrogen_bonds_accepted": 0, "angle_from_the_leaving_atom": 113}], "other_changing_bonds": [{"atoms": "As5–H26", "length_ang": 1.68, "bond_order": 0.65}, {"atoms": "O11–H26", "length_ang": 1.372, "bond_order": 0.29}]}, {"point": "intermediate 2", "what": "an intermediate with the bond whole, and a new group other than water on the metal", "molecules": "AsGaC₂H₁₀O₅ + 3 H₂O", "free_energy_at_25_C_kJ_per_mol": {"ωB97M-V": 9.1, "PBE0-D3(BJ)": 10.8, "r²SCAN-D4": 1.0, "LC-ωPBE-D3(BJ)": 5.0, "ωB97M-V in C-PCM": 7.6}, "energy_without_thermal_terms_by_ωB97M-V_kJ_per_mol": -51.8, "centre": "Ga2", "centre's_charge": 1.23, "centre's_neighbours": [{"atoms": "Ga2–As5", "group": "AsH₃, which leaves", "length_ang": 2.823, "bond_order": 0.41, "charge": 0.28}, {"atoms": "Ga2–O1", "group": "OH", "length_ang": 1.856, "bond_order": 0.65, "charge": -0.88, "hydrogen_bonds_accepted": 1, "angle_from_the_leaving_atom": 91}, {"atoms": "Ga2–O3", "group": "OH", "length_ang": 1.852, "bond_order": 0.66, "charge": -0.88, "hydrogen_bonds_accepted": 1, "angle_from_the_leaving_atom": 90}, {"atoms": "Ga2–O4", "group": "OH₂", "length_ang": 2.011, "bond_order": 0.39, "charge": -0.72, "hydrogen_bonds_accepted": 0, "angle_from_the_leaving_atom": 172}, {"atoms": "Ga2–O6", "group": "O(C)", "length_ang": 1.925, "bond_order": 0.49, "charge": -0.65, "hydrogen_bonds_accepted": 0, "angle_from_the_leaving_atom": 81}]}, {"point": "saddle 3", "what": "Between the two ends of its descents, Ga2–As5 breaks.", "unstable_mode_per_cm": "34i", "that_mode_mostly_changes": ["Ga2–As5"], "free_energy_at_25_C_kJ_per_mol": {"ωB97M-V": 5.5, "PBE0-D3(BJ)": 10.6, "r²SCAN-D4": 0.5, "LC-ωPBE-D3(BJ)": 2.7, "ωB97M-V in C-PCM": 10.4}, "energy_without_thermal_terms_by_ωB97M-V_kJ_per_mol": -52.7, "note": "By ωB97M-V, with the thermal terms, it lies under a neighbouring minimum, and so is no barrier from that side.", "centre": "Ga2", "centre's_charge": 1.3, "centre's_neighbours": [{"atoms": "Ga2–As5", "group": "AsH₃, which leaves", "length_ang": 3.193, "bond_order": 0.22, "charge": 0.2}, {"atoms": "Ga2–O1", "group": "OH", "length_ang": 1.837, "bond_order": 0.68, "charge": -0.89, "hydrogen_bonds_accepted": 1, "angle_from_the_leaving_atom": 84}, {"atoms": "Ga2–O3", "group": "OH₂", "length_ang": 1.941, "bond_order": 0.45, "charge": -0.72, "hydrogen_bonds_accepted": 0, "angle_from_the_leaving_atom": 78}, {"atoms": "Ga2–O6", "group": "O(C)", "length_ang": 1.939, "bond_order": 0.49, "charge": -0.63, "hydrogen_bonds_accepted": 0, "angle_from_the_leaving_atom": 175}, {"atoms": "Ga2–O11", "group": "OH", "length_ang": 1.838, "bond_order": 0.68, "charge": -0.87, "hydrogen_bonds_accepted": 1, "angle_from_the_leaving_atom": 79}]}, {"point": "the products' complex", "molecules": "GaC₂H₇O₅ + AsH₃ + 3 H₂O", "free_energy_at_25_C_kJ_per_mol": {"ωB97M-V": -3.4, "PBE0-D3(BJ)": -1.0, "r²SCAN-D4": -8.7, "LC-ωPBE-D3(BJ)": -7.6, "ωB97M-V in C-PCM": -0.8}, "energy_without_thermal_terms_by_ωB97M-V_kJ_per_mol": -59.6, "centre": "Ga2", "centre's_charge": 1.38, "centre's_neighbours": [{"atoms": "Ga2–As5", "group": "AsH₃, which leaves", "length_ang": 4.349, "bond_order": 0, "charge": 0.13}, {"atoms": "Ga2–O1", "group": "OH₂", "length_ang": 1.943, "bond_order": 0.45, "charge": -0.7, "hydrogen_bonds_accepted": 0}, {"atoms": "Ga2–O3", "group": "OH", "length_ang": 1.836, "bond_order": 0.68, "charge": -0.89, "hydrogen_bonds_accepted": 1}, {"atoms": "Ga2–O6", "group": "O(C)", "length_ang": 1.888, "bond_order": 0.54, "charge": -0.66, "hydrogen_bonds_accepted": 0}, {"atoms": "Ga2–O11", "group": "OH", "length_ang": 1.833, "bond_order": 0.68, "charge": -0.88, "hydrogen_bonds_accepted": 1}]}], "barrier": {"at_25_C_kJ_per_mol": {"ωB97M-V": 77.5, "PBE0-D3(BJ)": 64.7, "r²SCAN-D4": 64.8, "LC-ωPBE-D3(BJ)": 60.6, "ωB97M-V in C-PCM": 87.8}, "range_over_the_methods_kJ_per_mol": 27.2, "that_range_as_percent_of_ωB97M-V's_barrier": 35, "by_ωB97M-V_it_runs": "from intermediate 1 to saddle 2", "its_parts_by_ωB97M-V_kJ_per_mol": {"energy_in_a_vacuum": 104.1, "the_continuum": -13.8, "zero_point_energy": -15.1, "thermal_enthalpy": -2.0, "minus_T_times_entropy": 4.2}, "the_same_rise_by_the_structures'_B3LYP-D4_kJ_per_mol": 66.5, "the_same_rise_in_repeats_kJ_per_mol": {"ωB97M-V/def2-QZVPPD": 79.7, "ωB97M-V by Psi4": 77.8}}, "rates": [{"celsius": 25, "barrier_by_ωB97M-V_kJ_per_mol": 77.5, "log10_of_the_rate_per_second_with_1_mol_per_L_of_etchant": {"ωB97M-V": -0.8, "PBE0-D3(BJ)": 1.5, "r²SCAN-D4": 1.4, "LC-ωPBE-D3(BJ)": 2.2, "ωB97M-V in C-PCM": -2.6}}, {"celsius": 80, "barrier_by_ωB97M-V_kJ_per_mol": 78.2, "log10_of_the_rate_per_second_with_1_mol_per_L_of_etchant": {"ωB97M-V": 1.3, "PBE0-D3(BJ)": 3.2, "r²SCAN-D4": 3.2, "LC-ωPBE-D3(BJ)": 3.8, "ωB97M-V in C-PCM": -0.2}}], "net_reaction": {"about": "That bond's reaction with the neutral reagent, between separate molecules in the continuum with no explicit water, each at 1 mol/L but for water, which is pure. Against eight measured equilibria, ωB97M-V's net reactions are 28 kJ/mol (109%) too favourable for the four in which HF replaces a borate's OH, and 6 (47%) off on average for the rest.", "smiles": "CC(=O)O + [OH][Ga]([OH])(<-[OH2])[AsH2] >> CC(=O)[O][Ga]([OH])([OH])<-[OH2] + [AsH3]", "free_energy_at_25_C_kJ_per_mol": {"ωB97M-V": -17.9, "PBE0-D3(BJ)": -12.5, "r²SCAN-D4": -21.7, "LC-ωPBE-D3(BJ)": -19.4, "CCSD(T)": -13.6, "ωB97M-V in C-PCM": -22.7}, "energy_without_thermal_terms_by_ωB97M-V_kJ_per_mol": -18.3}, "other_saddles_or_held_points": {"about": "These are the structures' own B3LYP-D4 energies, with no thermal terms, above the reactants' complex. None is on the paths above.", "list": [{"between": ["intermediate 2", "an intermediate with the bond whole, and no new group other than water on the metal"], "is_a_saddle": true, "energy_kJ_per_mol": 64.1, "changing_bonds_ang": ["Ga–O 2.98", "O–H 1.22", "O–H 1.20"]}, {"between": ["the reactants' complex", "an intermediate with the bond whole, and no new group other than water on the metal"], "is_a_saddle": true, "energy_kJ_per_mol": 97.0, "changing_bonds_ang": ["As–H 1.72", "O–H 1.31"]}, {"between": ["the reactants' complex", "intermediate 2"], "is_a_saddle": true, "energy_kJ_per_mol": 123.9, "changing_bonds_ang": ["Ga–O 2.07", "As–H 1.71", "O–H 1.32"]}]}, "starts_in_the_search": 8397, "series": ["Ga(OH)₂(H₂O) bound to an element of group V, in which what changes is the group that leaves", "M(OH)₂(H₂O)–AsH₂, in which what changes is the element M", "Ga(OH)₂(H₂O)–AsH₂ with each etchant"], "structures_ang": {"the separate cluster": ["O 1.204 1.830 0.206", "Ga 0.105 0.478 -0.433", "O -0.895 -0.061 1.330", "O -1.271 1.436 -1.225", "As 0.986 -1.588 -1.354", "H 2.050 1.479 0.519", "H -0.441 -0.756 1.840", "H -1.039 0.674 1.952", "H -1.886 0.853 -1.692", "H 1.527 -2.030 0.004", "H -0.340 -2.316 -1.146"], "the reactants' complex": ["O -0.182 -0.941 -1.103", "Ga -0.026 -1.530 0.759", "O 0.434 0.205 1.523", "O -1.770 -1.740 1.359", "As 1.801 -3.101 0.952", "O 1.856 0.426 -1.782", "C 2.580 1.111 -0.999", "C 3.825 1.761 -1.569", "O 2.349 1.268 0.237", "O -1.564 1.934 1.680", "O -3.434 0.198 0.733", "O -2.350 0.444 -1.735", "H -1.010 -0.425 -1.342", "H -0.320 0.869 1.575", "H 1.193 0.644 0.975", "H -2.045 -2.668 1.383", "H 1.419 -3.484 2.380", "H 0.974 -4.232 0.346", "H -2.913 -0.614 1.006", "H 4.041 2.710 -1.059", "H 4.677 1.083 -1.390", "H 3.735 1.920 -2.651", "H -1.447 2.648 1.034", "H -2.341 1.414 1.355", "H -4.346 0.070 1.034", "H 0.633 -0.360 -1.360", "H -2.870 0.009 -2.428", "H -2.899 0.380 -0.914"], "saddle 1": ["O -1.032 1.120 -1.789", "Ga -0.789 -0.237 -0.239", "O -0.667 1.264 0.976", "O 0.919 -0.729 -0.857", "As -2.882 -1.456 -0.427", "O -0.255 -1.462 1.655", "C 0.156 -1.004 2.744", "C 0.585 -1.917 3.858", "O 0.221 0.266 2.982", "O -0.856 -0.155 -4.164", "O 0.864 3.003 -1.631", "O 2.586 1.306 -0.394", "H -0.351 1.851 -1.774", "H -0.125 1.985 0.618", "H -0.176 0.832 2.049", "H 1.232 -1.507 -0.373", "H -2.199 -2.819 -0.384", "H -2.883 -1.417 -1.953", "H 1.548 2.483 -1.131", "H -0.152 -1.846 4.674", "H 1.554 -1.588 4.261", "H 0.647 -2.957 3.513", "H 1.996 0.509 -0.526", "H 2.623 1.434 0.566", "H -1.734 -0.339 -4.535", "H -0.969 0.679 -2.678", "H -0.475 -1.031 -3.997", "H 0.615 3.734 -1.045"], "intermediate 1": ["O 2.063 -0.609 -0.054", "Ga 0.394 -1.545 0.409", "O 0.494 -1.308 2.255", "O 1.969 1.858 0.831", "As 0.198 -3.623 -0.812", "O -0.799 -0.129 -0.208", "C -2.074 -0.288 0.041", "C -2.963 0.824 -0.451", "O -2.504 -1.280 0.640", "O 0.198 1.293 2.848", "O 0.392 1.944 -1.514", "O 2.099 0.089 -2.609", "H 2.097 0.322 0.348", "H -0.089 -1.920 2.728", "H 1.318 1.764 1.572", "H 1.436 2.158 0.064", "H 1.517 -4.151 -0.253", "H -0.620 -4.276 0.299", "H -0.173 1.258 -1.081", "H -4.013 0.626 -0.208", "H -2.843 0.934 -1.540", "H -2.644 1.773 0.009", "H -0.700 1.558 2.597", "H 0.236 0.312 2.676", "H 1.459 0.818 -2.424", "H -0.216 2.575 -1.926", "H 2.141 -0.456 -1.044", "H 1.626 -0.522 -3.195"], "saddle 2": ["O 0.310 -1.685 0.732", "Ga 1.537 -0.269 0.654", "O 3.181 -0.962 1.142", "O -2.839 -0.166 -2.158", "As 1.318 0.708 -1.564", "O -0.694 1.926 1.240", "C 0.212 1.873 2.085", "C 0.300 2.864 3.218", "O 1.160 0.981 2.071", "O 0.131 -3.074 -1.580", "O -0.540 -1.043 -3.213", "O -2.051 -0.351 0.412", "H 0.395 -2.213 1.540", "H 3.885 -0.302 1.057", "H -3.607 -0.745 -2.274", "H -2.589 -0.247 -1.196", "H 0.926 2.149 -1.412", "H 2.704 0.852 -2.131", "H -0.538 -3.765 -1.464", "H 0.364 2.325 4.176", "H 1.226 3.450 3.111", "H -0.566 3.537 3.223", "H -0.341 -1.861 -2.675", "H 0.194 -2.616 -0.697", "H -1.441 -0.744 -2.896", "H 0.300 -0.162 -2.579", "H -1.284 -0.968 0.512", "H -1.651 0.509 0.666"], "intermediate 2": ["O -0.250 -0.944 1.373", "Ga 0.049 -0.285 -0.335", "O 1.707 -0.222 -1.158", "O 0.213 1.634 0.244", "As -0.416 -2.842 -1.438", "O -1.510 0.131 -1.386", "C -2.477 0.940 -1.055", "C -3.654 0.922 -1.995", "O -2.447 1.673 -0.053", "O 1.980 1.984 2.126", "O 3.709 0.792 0.347", "O 1.050 -0.147 3.578", "H -0.446 -1.893 1.374", "H 1.963 -1.076 -1.537", "H -0.706 1.931 0.436", "H 0.826 1.828 1.027", "H 0.497 -4.024 -1.194", "H -0.501 -2.967 -2.942", "H 2.999 0.417 -0.242", "H -4.423 1.637 -1.680", "H -4.077 -0.094 -2.027", "H -3.310 1.164 -3.013", "H 2.702 1.607 1.565", "H 1.737 1.252 2.745", "H 4.198 1.416 -0.210", "H -1.723 -3.528 -1.109", "H 1.731 -0.804 3.786", "H 0.581 -0.503 2.773"], "saddle 3": ["O 1.382 -1.057 1.791", "Ga 0.794 -0.210 0.271", "O -1.099 0.196 0.400", "O 0.638 3.298 -1.317", "As 0.812 2.409 2.099", "O 0.625 -1.747 -0.898", "C -0.448 -2.425 -1.155", "C -0.263 -3.607 -2.067", "O -1.567 -2.141 -0.678", "O -0.778 -2.744 2.299", "O 1.806 0.936 -0.750", "O -1.834 2.377 -0.767", "H 1.552 -0.425 2.506", "H -1.420 1.034 -0.090", "H 0.931 3.933 -0.646", "H 1.116 2.453 -1.098", "H 0.934 2.462 3.614", "H 1.799 3.539 1.854", "H -0.417 3.300 2.041", "H 0.246 -3.287 -2.989", "H -1.224 -4.076 -2.308", "H 0.392 -4.340 -1.569", "H 0.014 -2.164 2.203", "H -1.249 -2.625 1.458", "H -2.289 2.223 -1.609", "H 2.043 0.512 -1.591", "H -1.537 -0.614 0.003", "H -0.959 2.790 -1.008"], "the products' complex": ["O 0.760 0.147 0.842", "Ga -0.253 0.333 -0.806", "O 0.664 -0.444 -2.194", "O 3.110 0.812 -2.122", "As -0.501 -2.491 2.492", "O -1.824 -0.660 -0.469", "C -2.612 -0.258 0.502", "C -3.816 -1.130 0.731", "O -2.369 0.750 1.169", "O 1.944 3.304 -1.771", "O -0.421 2.118 -1.183", "O 3.294 0.153 0.473", "H 0.494 -0.636 1.384", "H 0.721 -1.407 -2.099", "H 2.793 1.745 -2.068", "H 1.784 0.137 0.738", "H -1.732 -2.272 3.357", "H -1.146 -3.578 1.646", "H 0.153 -3.465 3.460", "H -4.453 -0.720 1.523", "H -4.388 -1.222 -0.205", "H -3.478 -2.141 1.009", "H 1.049 2.928 -1.561", "H 1.817 3.827 -2.576", "H 3.338 0.427 -0.488", "H -0.937 2.583 -0.508", "H 3.734 0.862 0.968", "H 2.274 0.297 -2.242"]}, "run_times": ["search by a learned potential (OrbMol-v2) plus a model of solvation (28 atoms): 655 s on 32 vCPUs (AMD EPYC).", "convergence of saddles, with the descents to their ends, by B3LYP-D4 in C-PCM water, in PySCF, 9 runs (28 atoms): 275 to 1,659 s each on 8 vCPUs (AMD EPYC, Intel Xeon).", "relaxation of the lowest candidates by B3LYP-D4 in C-PCM water, in PySCF, 4 runs (28 atoms): 474 to 651 s each on 8 vCPUs (AMD EPYC, Intel Xeon).", "search by a learned potential (OrbMol-v2) plus a model of solvation, 7 runs (11 to 28 atoms): 94 to 1,485 s each on 16 vCPUs (AMD EPYC, Intel Xeon).", "vibrations by B3LYP-D4 in C-PCM water, in PySCF, 7 runs (28 atoms): 654 to 847 s each on 32 vCPUs (AMD EPYC, Intel Xeon).", "def2-TZVPD single points in PySCF, in four functionals in SMD water, and in ωB97M-V also in C-PCM and a vacuum, 9 runs (28 atoms): 501 to 914 s each on 8 vCPUs (AMD EPYC, Intel Xeon).", "relaxation of the lowest candidates by B3LYP-D4 in C-PCM water, in PySCF, 6 runs (4 to 17 atoms): 17 to 272 s each on 4 vCPUs (AMD EPYC).", "vibrations by B3LYP-D4 in C-PCM water, in PySCF, 3 runs (4 to 11 atoms): 12 to 272 s each on 4 vCPUs (AMD EPYC).", "vibrations by B3LYP-D4 in C-PCM water, in PySCF, 3 runs (15 to 17 atoms): 131 to 196 s each on 16 vCPUs (AMD EPYC).", "search by a learned potential (OrbMol-v2) plus a model of solvation, 2 runs (4 to 8 atoms): 15 to 22 s each on 4 vCPUs (AMD EPYC).", "def2-TZVPD single points in PySCF, in four functionals in SMD water, and in ωB97M-V also in C-PCM and a vacuum, 6 runs (4 to 17 atoms): 29 to 294 s each on 4 vCPUs (AMD EPYC).", "ωB97M-V/def2-QZVPPD single point in SMD water, in PySCF, 7 runs (28 atoms): 288 to 428 s each on 16 vCPUs (AMD EPYC, Intel Xeon).", "ωB97M-V/def2-QZVPPD single point in SMD water, in PySCF, 2 runs (11 to 17 atoms): 129 to 196 s each on 4 vCPUs (Intel Xeon)."]}